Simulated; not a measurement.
{"formula": "Zr2N2Se", "space_group": "P6_3/mmc", "property": "point defect", "of": {"defect": "interstitial N"}, "method": {"name": "HSE06 supercell at one k-point, with the atoms held where r²SCAN left them after a search in PBEsol, and corrected for its size", "program": "VASP 6.6.1, with our DFT code for the band gap and the permittivities, and pydefect 0.10.1 for the correction"}, "notes": ["Charges from +1 to −3 were calculated, in a supercell of 70 atoms whose images lie 9.7 Å apart. There, at one mean-value k-point, away from Γ, VASP relaxed 19 defect structures with PBEsol, and then, with r²SCAN, the best at each charge that the defect held. A relaxation stops, often at its first step in the second functional, once it is predicted to gain under 4 meV more in the first or 8 meV in the second, and that gain is counted. One that runs out of steps may have up to 50 meV left. The size correction (after Kumagai and Oba) uses a static permittivity of 21 to 28 by axis.", "VASP then ran HSE06 on six of the defect's structures and on the perfect cell, with the atoms held. Those are the states that were stable in r²SCAN or might become so, and the hybrid hasn't tested any other charge. The valence-band top is the perfect cell's highest level, moved by r²SCAN's step from its k-point to the true top, and the gap of 1.2 eV is HSE06's by our DFT code.", "Each charge's spin was chosen at a k-point that splits degenerate levels, and in PBEsol unless another came close there, so a higher one may be the true one. Only its likeliest places were calculated, so a lower one may have been missed. Only the nearest neighbours are listed, so longer bonds may be left out."], "caution": "Some of these results are doubtful; see the notes after them.", "structure": {"cell": {"a": 3.653, "c": 13.259}, "sites": [["Zr", "4f", "1/3", "2/3", 0.0982], ["N", "4f", "1/3", "2/3", 0.5658], ["Se", "2b", 0, 0, 0.25]], "relaxed_in": "r²SCAN", "starting_structure": "a calculated one from the Materials Project"}, "values": {"host_band_gap_eV": 1.16, "stable_charges": [1, 0, -1, -3], "transition_levels": [{"charges": "+1/0", "above_valence_band_eV": 0.24, "below_conduction_band_eV": 0.91}, {"charges": "0/-1", "above_valence_band_eV": 0.61, "below_conduction_band_eV": 0.54}, {"charges": "-1/-3", "above_valence_band_eV": 1.07, "below_conduction_band_eV": 0.08}]}, "ground_state": {"method": "r²SCAN", "program": "our DFT code", "energy_above_hull_meV_per_atom": 0, "magnetic_order": "none"}, "notes_on_the_results": {"notes": ["As the Fermi level rises through the gap, the defect's charge goes from +1 to 0, then −1, then −3. (+1/0) lies 0.24 eV above the valence-band top and 0.91 eV below the conduction-band bottom. (0/−1) lies 0.61 eV above the valence-band top and 0.54 eV below the conduction-band bottom. (−1/−3) lies 1.07 eV above the valence-band top and 0.08 eV below the conduction-band bottom. It takes more than one electron at once (negative U), and there the charge −2 lies 0.55 eV higher.", "Counting from the valence-band top, the study from r²SCAN's energies, in the same gap, has (+1/0) at 0.32 eV; (0/−1) at 0.71 eV; (−1/−3) at 0.98 eV.", "At a charge of −3, it has 6 Zr at 2.31 Å and 6 N at 2.47 Å. At a charge of −1, it has 1 Se at 1.78 Å. At a charge of 0, with one unpaired electron and 55% of the atoms' spin on one N, it has 1 Se at 1.79 Å and 2 Zr at 2.17 Å. At a charge of +1, it has 1 Se at 1.85 Å and 2 Zr at 2.19 Å.", "That near the conduction-band bottom, and at so high a charge, (−1/−3) may not lie in the gap at all, given the error of the correction for the cell's size.", "The remaining notes are on the crystal's structure and ground state.", "Learned potentials relaxed some other structures of this formula and put them higher, and DFT didn't calculate them, so one may still be lower.", "At its size, the gap in r²SCAN is typically 20 to 40% too narrow, by our tests, and can be under half the real one."], "on_the_method": {"known_error": "This sort of defect wasn't checked systematically, but donors' levels deeper than 0.1 eV were 0.3 eV from measured ones on average, and anion vacancies' 0.5 eV."}}, "run_times": {"this_property": ["Our DFT code, r²SCAN single point (10 atoms, 98 k-points): 6 s on 4 vCPUs (Intel Xeon Platinum 8488C).", "Our DFT code, HSE06 single point with band energies (10 atoms, 128 k-points, bands at 1 k-point): 42 s on 16 vCPUs (Intel Xeon).", "Our DFT code, r²SCAN single point with band energies (10 atoms, 192 k-points, bands at 4 k-points): 6 s on 4 vCPUs (Intel Xeon).", "Our DFT code, r²SCAN DFPT Γ-point phonons, permittivity and Born charges with their ground state (10 atoms, 128 k-points, further k-points of its own for the field's response): 19 s on 16 vCPUs (AMD EPYC).", "pydefect, finite-size charge corrections, 30 runs: 2 to 7 s each on 4 vCPUs (AMD EPYC), summing to 95 s.", "Its runs, timed or not, include those on the perfect crystal, and the semilocal search for the defect's structures."]}}